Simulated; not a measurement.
{"formula": "Nb2CoRu5B2", "space_group": "P4/mbm", "property": "electric field gradients and quadrupole couplings", "method": {"name": "r²SCAN", "program": "dft", "known_error": "In our tests on 74 crystals, none a known magnet or with a U, 83 quadrupole couplings lay typically 10% from the measured ones, but small ones can be far off, and in four salts with nearly degenerate d orbitals Fe's Mössbauer splittings were mostly 1.6 to 3 times too large."}, "notes": ["The gradients are for atoms at rest. Vzz is the tensor's principal value of largest size. A coupling is the size of eQVzz/h, for the isotope's tabulated quadrupole moment Q (Stone, IAEA, INDC(NDS)-0833, 2021). A site's number counts its element's sites in the structure's order.", "The gradients are those of the magnetic state, whose order, uneven filling of the orbitals or slight distortion can give a site a gradient or an asymmetry that the structure's symmetry forbids. Where it makes a site's atoms differ, the largest is given. An NQR line leaves out the hyperfine field of that order, which would split it.", "The remaining notes are on the crystal's structure and ground state.", "r²SCAN can give a metal moments that are too large, or that the real one lacks, and can choose the wrong order."], "caution": "Some of these results are doubtful; see the notes after them.", "values": {"sites": {"Nb": {"Vzz_1e21_V_per_m2": 4.04, "asymmetry": 0.5, "isotope": "93Nb", "quadrupole_coupling_size_MHz": 31.3, "highest_NQR_line_MHz": 5.1}, "Co": {"Vzz_1e21_V_per_m2": 1.85, "asymmetry": 0.0, "isotope": "59Co", "quadrupole_coupling_size_MHz": 18.8, "highest_NQR_line_MHz": 4.03}, "Ru1": {"Vzz_1e21_V_per_m2": -4.17, "asymmetry": 0.96, "isotope": "101Ru", "quadrupole_coupling_size_MHz": 46.4, "highest_NQR_line_MHz": 12.3}, "Ru2": {"Vzz_1e21_V_per_m2": -1.78, "asymmetry": 0.45, "isotope": "101Ru", "quadrupole_coupling_size_MHz": 19.8, "highest_NQR_line_MHz": 5.72}, "B": {"Vzz_1e21_V_per_m2": 0.23, "asymmetry": 0.51, "Vzz_axis": "at right angles to c", "isotope": "11B", "quadrupole_coupling_size_MHz": 0.221, "highest_NQR_line_MHz": 0.115}}}, "structure": {"cell": {"a": 9.229, "c": 2.97}, "sites": [["Nb", "4g", 0.1765, 0.6765, 0], ["Co", "2a", 0, 0, 0], ["Ru", "2c", 0, 0.5, 0.5], ["Ru", "8j", 0.0708, 0.214, 0.5], ["B", "4g", 0.375, 0.875, 0]], "relaxed_in": "r²SCAN", "starting_structure": "a calculated one from the Alexandria database"}, "ground_state": {"method": "r²SCAN", "program": "dft", "energy_above_hull_meV_per_atom": 0, "magnetic_order": "ferromagnetic"}, "notes_on_the_results": {"notes": ["By Löwdin's projections, B's p orbital along the axis of Vzz holds 0.89 electrons, and the two across it 0.88 each on average. These counts move charge from anions to cations, so they compare only between sites with like neighbours, and to about 0.03 electron. In our tests an imbalance of under 0.2 electron followed the gradient poorly.", "At Nb, Co, Ru1 and Ru2, a coarser mesh of k-points may change the gradient by up to a quarter, or by 0.04 × 10²¹ V/m² where it is small.", "Where the asymmetry is near 1, Vzz's sign and axis say little."]}, "run_times": {"this_property": ["r²SCAN single point with electric field gradients, 2 runs (20 atoms, spin-polarised): 31 s (352 k-points) and 2.3 min (700 k-points) on 16 vCPUs.", "r²SCAN single point (20 atoms, 352 k-points, spin-polarised): 87 s on 16 vCPUs (Intel Xeon).", "Together these used 69 vCPU-minutes."]}}